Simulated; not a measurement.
{"formula": "FeNi5Cu2", "space_group": "I4/mmm", "property": "relaxed structure and formation energy", "method": {"name": "r²SCAN", "program": "dft", "known_error": "On magnetic metals in our tests, it missed measured formation enthalpies by 0.08 eV per atom and volumes by 2% on average. Its competing phases and elements may have used any of our builds. Put on one zero, their energies agreed within 0.13 meV per atom in nine of ten, but about one magnetic run in fifty ended in another state."}, "notes": ["A learned potential took the relaxation's first steps, and DFT finished it. No distortion of lower symmetry was looked for, except any that an order of spins or orbitals brings, so the crystal may be unstable against one.", "The hull is built from a list of measured and predicted phases of these elements, in the same method. Most of those were relaxed by a learned potential and then loosely by DFT, which in a few left the potential's cell as it was.", "In our tests the cohesive energies of 22 transition metals missed by 0.4 eV per atom on average, and a compound carries its elements' errors in proportion.", "The states at the Fermi level are averaged over about 0.1 eV.", "A label such as Ni1 counts that element's sites, in the structure's order.", "The formation energy is relative to ferromagnetic bcc Fe, ferromagnetic fcc Ni and fcc Cu.", "Our list of phases has no other structure of this formula, so none was compared.", "r²SCAN puts the magnetic metals Cr, Fe and Co too low in energy beside many of their compounds, so one that has been made can seem unstable, most of all where that element is among its competing phases. In our tests, the formation energies of CoSb, Co₂P, Zr₂Co, HfCo₂, FeGe, FeSi and Cr₃Si lay about 0.1 to 0.2 eV per atom above measured ones, but those of Pt's alloys with Cr or Fe (CrPt₃, FePt, FePt₃ and Fe₃Pt) lay about as far below.", "r²SCAN can give a metal moments that are too large, or that the real one lacks, and can choose the wrong order."], "structure": {"cell": {"a": 3.552, "c": 13.81}, "sites": [["Fe", "2a", 0, 0, 0], ["Ni", "2b", 0, 0, 0.5], ["Ni", "8g", 0, 0.5, 0.1226], ["Cu", "4e", 0, 0, 0.2505]], "relaxed_in": "r²SCAN", "before_relaxation": {"source": "a calculated one from the Alexandria database", "space_group": "I4/mmm", "cell": {"a": 3.59, "c": 13.944}, "sites": [["Fe", "2a", 0, 0, 0], ["Ni", "2b", 0, 0, 0.5], ["Ni", "8g", 0, 0.5, 0.1221], ["Cu", "4e", 0, 0, 0.2506]]}}, "values": {"formation_energy_eV_per_atom": -0.034, "energy_above_hull_meV_per_atom": 32, "cohesive_energy_eV_per_atom": 4.5, "band_gap_eV": 0.0, "states_at_fermi_level_per_eV_per_atom": 0.53, "unenhanced_sommerfeld_coefficient_mJ_per_K2_per_mol_of_atoms": 1.25, "density_g_per_cm3": 9.08, "volume_Å3_per_atom": 10.89, "magnetic_order": "ferromagnetic", "kind_of_order_is_decided_in_this_method": true, "net_moment_μB_per_formula_unit": 6.2, "dimensions_of_bonding": 3, "is_polar": false, "nearest_neighbours_Å": {"Fe–Ni": 2.45, "Ni–Ni": 2.45, "Ni–Cu": 2.5}, "neighbours": {"Fe": "12 Ni (8 at 2.45 and 4 at 2.51 Å) [cuboctahedron]", "Ni1": "8 Ni at 2.45 Å and 4 Fe at 2.51 Å [cuboctahedron]", "Ni2": "2 Fe at 2.45 Å, 6 Ni (2 at 2.45 and 4 at 2.51 Å) and 4 Cu at 2.50 Å [cuboctahedron]", "Cu": "8 Ni at 2.50 Å and 4 Cu at 2.51 Å [cuboctahedron]"}, "shortest_distances_of_other_pairs_Å": {"Fe–Cu": 3.46, "Fe–Fe": 3.55}, "lowest_mixture_of_other_formulas": [{"formula": "FeNi8", "space_group": "I4/mmm", "share_of_atoms": 0.45, "formation_energy_eV_per_atom": -0.06, "structure_is_from": "Alexandria"}, {"formula": "FeNi3", "space_group": "Pm-3m", "share_of_atoms": 0.3, "formation_energy_eV_per_atom": -0.13, "structure_is_from": "the Materials Project"}, {"formula": "Cu", "share_of_atoms": 0.25}], "energy_above_that_mixture_meV_per_atom": 32}, "notes_on_the_results": {"notes": ["The relaxed crystal is itself among the listed phases, one from Alexandria."]}, "run_times": {"relaxation_and_ground_state": ["The learned potential PET-OMat, first guess at the structure, which DFT may not use (8 atoms): 10 s on 4 vCPUs (Intel Xeon).", "r²SCAN single point, 8 runs: from 8 s (8 atoms, 100 k-points, spin-polarised) to 28 s (8 atoms, 1,125 k-points, spin-polarised) on 4 vCPUs (AMD EPYC), summing to 2.4 min.", "r²SCAN single point, 6 runs (spin-polarised): from 21 s (16 atoms, 512 k-points) to 63 s (32 atoms, 256 k-points) on 16 vCPUs (AMD EPYC), summing to 3.4 min.", "r²SCAN relaxation, 4 runs (spin-polarised): from 12 s (8 atoms, 1,125 k-points, 4 steps) to 32 s (16 atoms, 512 k-points, 6 steps) on 16 vCPUs (AMD EPYC), summing to 87 s.", "r²SCAN single point with band energies (8 atoms, 1,024 k-points, bands at 223 k-points, spin-polarised): 16 s on 16 vCPUs (AMD EPYC).", "Together these used 92 vCPU-minutes."]}}